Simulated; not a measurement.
{"formula": "FeGa3", "space_group": "P4_2/mnm", "property": "sound speeds, the Debye temperature, and rough estimates of the thermal conductivity", "method": {"name": "Christoffel's equation for sound, starting from the crystal as relaxed in BEEF-vdW", "program": "VASP 6.6.1", "run_in": "BEEF-vdW", "by_quantity": ["Debye temperature, longitudinal speed of sound, transverse speed of sound: BEEF-vdW, from the elastic constants"], "in_general": "The elastic constants, from strained cells in the ground state's own method, give the speeds and the Debye temperature. Cahill's model gives the conductivity of a glass, and Slack's formula a rough one for the crystal, with no scattering calculated and the anharmonicity guessed from Poisson's ratio. In our test on 51 measured crystals, with r²SCAN's elastic constants, Slack's was typically off by a factor of 2.6, either way. The ground state's own program gives the stresses. Our own scripts fit the elastic constants to them, and apply the published formulas."}, "structure": {"cell": {"a": 6.311, "c": 6.608}, "sites": [["Fe", "4f", 0.1567, 0.1567, 0], ["Ga", "4c", 0, 0.5, 0], ["Ga", "8j", 0.3448, 0.3448, 0.2626]], "relaxed_in": "BEEF-vdW", "starting_structure": "a measured one from the Crystallography Open Database"}, "values": {"longitudinal_sound_speed_of_a_polycrystal_in_km/s": 5.13, "shear_sound_speed_of_a_polycrystal_in_km/s": 3.05, "Debye_mean_of_the_sound_speeds_in_km/s": 3.35, "highest_sound_speed_in_any_direction_in_km/s": 5.4, "lowest_sound_speed_in_any_direction_in_km/s": 2.52, "acoustic_impedance_of_a_polycrystal_in_MRayl": 34.3, "Debye_temperature_from_the_elastic_constants_in_K": 393, "least_lattice_thermal_conductivity_at_300_K_by_Cahill's_model_in_W/(m_K)": 0.87, "lattice_thermal_conductivity_at_300_K_by_Slack's_formula_in_W/(m_K)": 8.9}, "notes_on_the_results": {"notes": ["Sound, from the elastic constants by VASP's BEEF-vdW: in a polycrystal 5.13 km/s lengthwise and 3.05 in shear, from a bulk modulus of 93.0 GPa, a shear modulus of 62.1 GPa and a density of 6.69 g/cm³. Its acoustic impedance is 34.3 MRayl.", "The three waves' speeds in km/s are 5.01, 3.37 and 3.36 along a; 4.46, 3.37 and 3.37 along c. Over all directions they range from 2.52 to 5.40.", "Debye temperature: 393 K, from a mean speed of 3.35 km/s, which is over the single crystal's directions and weights the slowest waves most.", "Cahill's model gives 0.87 W/(m K) at 300 K for the conductivity that its lattice would have as a glass, which is roughly the least that it could have.", "Slack's formula gives 8.9 W/(m K) at 300 K, for 16 atoms in the primitive cell and a Grüneisen parameter of 1.39, which is only guessed from Poisson's ratio, 0.23. No scattering of phonons was calculated."]}, "run_times": {"this_calculation": ["The learned potential PET-OMat, finite-difference Hessian to precondition DFT's relaxation, 4 runs (16 atoms): 9 to 10 s each on 4 vCPUs (AMD EPYC), summing to 37 s.", "VASP, BEEF-vdW relaxation in a fixed cell for the elastic constants, 4 runs (16 atoms, 200 k-points, 3 steps): 7.2 to 14 min each on 32 vCPUs, summing to 37 min.", "Together these used 20 vCPU-hours."]}}